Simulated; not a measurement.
{"property": "binding energies and charge levels of a defect pair", "host": "bulk 2H-WSe₂", "formula": "WSe2", "space_group": "P6_3/mmc", "defect": "O on a site of Se next to a vacancy of Se", "symbol": "O_Se–v_Se", "method": "The defects' values and the gaps are calculated by DFT, and not measured. The main ones are the hybrid HSE06's, with r²SCAN's beside them where those were obtained. The program is the DFT code, a plane-wave PAW code, at 420 eV, with one mean-value k-point in each supercell. In every functional the cell is held at the measured lattice, and the host's sites and the distances between them are r²SCAN's. At each charge r²SCAN relaxed many starts in the small cell (sites, bonds made or broken, spins and random moves), and the best of those in the main cell. HSE06 then relaxed the best few at the charges that might be stable, with further starts where a carrier might settle on one atom. Charged cells have Kumagai and Oba's correction (Phys. Rev. B 89, 195205), by our own code, with the static permittivity. Band edges are the perfect crystal's in the same functional, a hybrid's from a coarse mesh plus r²SCAN's change to a fine one, and they aren't shifted to the measured gap. As a check of the size, r²SCAN's lowest structures were relaxed again in the large cell. There is no spin–orbit coupling, dispersion term or vibrational energy. Each run's spin is collinear and fixed. Open shells with no net spin were tried only on dangling bonds in a covalent crystal, or where some moments had turned over by themselves. Holes on separate anions were mostly tried only with parallel spins, so their net spin is undecided.", "known_error": "Against 60 measured levels of pairs, most of them in Si and none a deep one in an oxide, this method's HSE06 missed by 0.09 eV on average and by at most 0.42, so close levels or spins may be in the wrong order, and 14 of the 60 came out metastable or at or beyond a band's edge. Against 18 measured binding energies HSE06 missed by 0.21 eV on average and by at most 0.74, nearly always binding too strongly. Other functionals' values weren't checked against measurements. Levels in wide-gap oxides and nitrides are probably less sure, since they move with the share of exact exchange. The large cell moved about 95% of r²SCAN's levels and bindings by 0.09 eV or less, though it tends to move a layered host's further. Searching 61 defects again, with three times the random moves, found a lower state in HSE06 for 5 of them, by 0.2 to 0.5 eV, and at 7 of 183 stable charges.", "definitions": "The two parts are nearest neighbours of their kinds of site, and an interstitial lies beside its partner or on an atom beside it. A binding energy is the separate parts' energy less the pair's, so it's positive where they attract. At a fixed charge the parts share it in the cheapest way that their counted states allow, which may leave a hole (h⁺) or an electron (e⁻) to the crystal. At a given Fermi level each has its own stable charge, and electrons come and go at that level. A neutral defect is the lowest of its neutral state and its charged ones with their carriers given to the crystal, at the band's edge or self-trapped. Each charge has the lowest sites, shape and spin that were found for it, so a level may join states on unlike sites. Levels are thermodynamic. Stable charges, structures and unlabelled values are HSE06's. A level at or just beyond an edge is of a localised state, and may lie inside the real gap, above all where HSE06's is too narrow. Another functional's values are for the same charges, from its own valence band, and may lie outside its own gap. They're left out where no such state was obtained in it, or its lowest isn't counted. A state isn't counted if a carrier has over 30% of its weight spread on the far half of the atoms, so shallow, hydrogen-like levels are missing, and such a donor or acceptor shows as charged across the gap. Nor is one in which the host breaks down at an extreme charge, by joining its anions with more holes than the parts bring or by further atoms leaving their sites, though most that have a milder charge's shape do count, as do most pairs with v_O at +2. Such states weren't searched in full. A state's energy is its cell's less the perfect cell's, with its electrons exchanged at the valence band's top and no reservoir for its atoms. Its nearest atoms are in Å from its middle. An atom's moment is the spin in its share of the cell, which can be a neighbour's dangling bond's. A small v is a vacancy.", "notes_with_values_in_HSE06_unless_they_name_another_method": [], "band_gap_eV": {"HSE06": 1.45, "r2SCAN": 1.1}, "binding_energies": {"at_fixed_charge": [{"reaction": "O_Se(0) + v_Se(0) → O_Se–v_Se(0)", "binding_eV": {"HSE06": 0.24, "r2SCAN": 0.23, "r2SCAN_in_the_large_cell": 0.25}}, {"reaction": "O_Se(0) + v_Se(-1) → O_Se–v_Se(-1)", "binding_eV": {"HSE06": 0.25, "r2SCAN": 0.25, "r2SCAN_in_the_large_cell": 0.26}}], "by_fermi_level_in_HSE06": [{"fermi_level": "the valence band's top", "reaction": "O_Se(0) + v_Se(0) → O_Se–v_Se(0)", "binding_eV": {"HSE06": 0.24}}, {"fermi_level": "mid-gap", "reaction": "O_Se(0) + v_Se(0) → O_Se–v_Se(0)", "binding_eV": {"HSE06": 0.24}}, {"fermi_level": "the conduction band's bottom", "reaction": "O_Se(0) + v_Se(-1) → O_Se–v_Se(-1)", "binding_eV": {"HSE06": 0.25}}], "between_neutral_defects_in_HSE06": {"binding_eV": {"HSE06": 0.24}, "with_their_carriers_in_the_crystal": []}}, "stable_charges_in_HSE06": [0, -1], "charge_transition_levels": [{"transition": "(0/-1)", "above_valence_band_eV": {"HSE06": 1.14, "r2SCAN": 0.96, "r2SCAN_in_the_large_cell": 0.95}, "below_conduction_band_in_HSE06_eV": 0.31}], "parts_alone": {"O_Se": {"stable_charges_in_HSE06": [0], "charge_transition_levels": []}, "v_Se": {"stable_charges_in_HSE06": [0, -1], "charge_transition_levels": [{"transition": "(0/-1)", "above_valence_band_eV": {"HSE06": 1.15, "r2SCAN": 0.97, "r2SCAN_in_the_large_cell": 0.95}, "below_conduction_band_in_HSE06_eV": 0.3}]}}, "states": [{"method": "HSE06", "charge": 0, "stable_for_fermi_levels_eV": [0.0, 1.14], "net_spin_μB": 0, "structure": "One O lies 0.50 Å from a 3-fold site of Se, with 3 W at 2.04 Å. A 3-fold site of Se is empty, 2.83 Å from the O.", "energy_eV": {"HSE06": 10377.599}, "of_which_Kumagai_Oba_correction_eV": 0, "nearest_atoms": ["O 0.00 0.00 -1.42", "W -1.44 -0.84 -0.25", "W 1.45 -0.84 -0.25", "W 0.00 1.67 -0.25", "Se -3.17 -0.01 1.39", "Se -1.59 -2.74 1.39", "Se 1.58 2.75 1.39", "Se 3.17 -0.01 1.39", "Se -1.58 2.76 1.39", "Se 1.60 -2.75 1.39", "Se 1.57 2.76 -1.91", "Se 3.18 -0.02 -1.91", "Se -1.60 -2.75 -1.91", "Se -3.18 -0.02 -1.91", "Se 1.62 -2.75 -1.90", "Se -1.58 2.77 -1.90"], "next_state_found": {"method": "HSE06", "higher_by_eV": {"HSE06": 0.22}, "net_spin_μB": 0, "structure": "One O lies 0.69 Å from a 3-fold site of Se, with 3 W at 2.06 Å. A 3-fold site of Se is empty, 4.28 Å from the O."}}, {"method": "HSE06", "charge": -1, "stable_for_fermi_levels_eV": [1.14, 1.45], "net_spin_μB": 1, "structure": "One O lies 0.51 Å from a 3-fold site of Se, with 3 W at 2.03 to 2.05 Å. A 3-fold site of Se is empty, 2.83 Å from the O. Its largest moments, in μB, are 0.49 on W and 0.34 on W.", "energy_eV": {"HSE06": 10378.739}, "of_which_Kumagai_Oba_correction_eV": 0.354, "nearest_atoms": ["O 0.01 0.01 -1.41", "W -1.40 -0.84 -0.22", "W 1.42 -0.92 -0.27", "W -0.05 1.72 -0.29", "Se -3.16 -0.01 1.39", "Se 3.14 -0.04 1.37", "Se 1.54 2.75 1.37", "Se -1.57 -2.76 1.40", "Se -1.59 2.77 1.39", "Se 1.59 -2.78 1.41", "Se 3.18 -0.02 -1.91", "Se -3.17 -0.02 -1.89", "Se -1.60 -2.75 -1.89", "Se 1.59 2.77 -1.92", "Se 1.61 -2.79 -1.92", "Se -1.61 2.79 -1.93"], "next_state_found": {"method": "HSE06", "higher_by_eV": {"HSE06": 0.25}, "net_spin_μB": 1, "structure": "One O lies 0.68 Å from a 3-fold site of Se, with 3 W at 2.06 Å. A 3-fold site of Se is empty, 4.27 Å from the O. Its largest moments, in μB, are 0.51 on W and 0.47 on W."}}, {"method": "HSE06", "charge": -2, "stable_for_fermi_levels_eV": null, "net_spin_μB": 0, "structure": "One O lies 0.50 Å from a 3-fold site of Se, with 3 W at 2.02 to 2.05 Å. A 3-fold site of Se is empty, 2.84 Å from the O.", "energy_eV": {"HSE06": 10380.426}, "of_which_Kumagai_Oba_correction_eV": 0.964}], "search": {"charges_tried": [-4, -3, -2, -1, 0, 1, 2], "r2SCAN_relaxations_in_the_small_cell": 387, "r2SCAN_relaxations_in_the_main_cell": 19, "HSE06_relaxations": 9}, "host_crystal": {"lattice": "measured (Schutte et al., Journal of Solid State Chemistry, 1987, doi:10.1016/0022-4596(87)90057-0), with the atoms relaxed in r²SCAN", "primitive_cell_Å": ["3.2820 0.0000 0.0000", "-1.6410 2.8423 0.0000", "0.0000 0.0000 12.9600"], "atoms_Å": ["W 0.0000 1.8949 3.2400", "W 1.6410 0.9474 9.7200", "Se 0.0000 1.8949 8.0526", "Se 1.6410 0.9474 4.9074", "Se 1.6410 0.9474 1.5726", "Se 0.0000 1.8949 11.3874"], "static_permittivity_in_r2SCAN_xx_yy_zz": [14.7, 14.7, 6.8], "supercells": {"small": {"atoms": 72, "nearest_image_Å": 11.4}, "main": {"atoms": 120, "nearest_image_Å": 13.1, "matrix": [[0, -4, 0], [1, 0, 1], [-5, -3, 0]], "k_point": [0.23, 0.27, 0.25]}, "large": {"atoms": 240, "nearest_image_Å": 18.3}}}, "run_times": ["search of many r²SCAN relaxations, four at a time, in the small cell, 11 runs (71 to 72 atoms): 1,399 to 5,036 s each on 16 vCPUs (AMD EPYC).", "r²SCAN relaxation, in the main cell, 26 runs: 88 to 534 s each on 8 vCPUs (AMD EPYC, Intel Xeon).", "HSE06 band edges, in the primitive cell (6 atoms): 15 s on 32 vCPUs (AMD EPYC).", "r²SCAN band edges, in the primitive cell, 2 runs (6 atoms): 6 to 10 s each on 32 vCPUs (AMD EPYC).", "HSE06 relaxation, in the main cell, 10 runs: 8 to 45 s each on one H100.", "r²SCAN relaxation, in the large cell, 3 runs: 6 to 24 s each on one H100."]}